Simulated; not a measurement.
{"material": "amorphous SiO₂/largely crystalline HfO₂ with an oxide layer of 50% Be and 50% Ge", "family": "dipole layers between amorphous silica and largely crystalline hafnia", "design": {"dopant": "Be", "codopant": "Ge", "share": 50}, "added_cations_1e14_per_cm2": {"Be": 3.63, "Ge": 3.63}, "method": "Learned potentials made this structure. NEP89 quenched the two films, and PET-MAD relaxed them, and then, with every mass set to 25 u, melted the middle of the stack at 5000 K, held it at 3200 K for 4.5 ps, cooled it to 1400 K in 9 ps and then to 100 K, and relaxed it. r²SCAN at 500 eV (PAW, Γ point, dipole correction) then relaxed it for up to 12 steps, towards 0.12 eV/Å. Atoms tagged 0 stayed where the potentials put them, and those tagged 2 moved as one body. The undoped stacks' and crystalline oxides' values were calculated beforehand in the DFT code, with the same PAW files. A threshold shift is the vacuum step of a blank, which is the same stack with a layer of HfO₂, less this stack's.", "check_against_measurements": "This method missed its check: for six elements, differences between mean shifts were 0.32 V off, where 0.25 was allowed and predicting no change gives 0.44. That supports a large change's direction, and not its size. The other quantities are unchecked. No measured shift was compared for Be. No measured shift was compared for Ge.", "limits": "There is no silicon channel, gate metal or fixed charge, and the layer was put at the interface by hand. The potentials have no explicit long-range electrostatics. PET-MAD's energies favour large dipoles more than r²SCAN's do, so it probably exaggerates differences between layers. The slab's free faces can set its gap. The melt's height is fixed by an assumed volume for each oxide, which the added thickness mostly repeats.", "note": "This is one small glass. Its step scatters from glass to glass by 0.6 to 1.2 V, depending on the layer, so only the mean of many is a prediction. A state's shares are as the DFT code divides it among the atoms, and another division would give other shares.", "zero_of_the_shifts": "The blank only adds HfO₂ to HfO₂, which should shift nothing, yet its vacuum step lies 0.26 ± 0.05 V from that of the stack with no layer, for an unknown cause. So the zero of these shifts is unsure by about that much, and those from the blank were mostly more negative than the measured ones.", "threshold_shift_of_all_cells_V": {"mean": 0.158, "standard_error": 0.072, "cells": 126, "mean_from_the_stack_with_no_layer": 0.423}, "r2SCAN": {"vacuum_step_hafnia_less_silica_eV": -0.424, "slab_gap_eV": 3.528, "highest_filled_state_shares": {"O": 0.94, "Si": 0.0, "Hf": 0.04, "Be": 0.02, "Ge": 0.0}, "lowest_empty_state_shares": {"O": 0.54, "Si": 0.41, "Hf": 0.04, "Be": 0.0, "Ge": 0.01}, "threshold_shift_V": -0.667, "largest_force_left_eV_per_angstrom": 0.07, "dopants": {"Be": {"effective_coordination_number": 3.14, "oxygen_bond_angstrom": 1.564, "share_of_its_oxygens_on_Si": 0.2, "share_of_its_oxygens_on_Hf": 0.7}, "Ge": {"effective_coordination_number": 4.11, "oxygen_bond_angstrom": 1.772, "share_of_its_oxygens_on_Si": 0.13, "share_of_its_oxygens_on_Hf": 0.8}}, "Si_O_Si_bridges": 43, "oxygens_on_one_Si": 9, "O_O_bonds": 0}, "structure_from_the_learned_potentials": {"cell_angstrom": [10.5, 10.5, 29.0], "elements": "O O O Si O O Si Si O O O O O O Si O O Si Si O O O Si O O Si Si Si Si O O O Si Si O O O O O O O O O Si O Si O O O O O O Si Si Si O Si O Si O Si O O Si O Si Si O O O O O O O Hf Hf O O O Hf O O O Hf O Hf Hf O O O O Hf O Hf O O Hf O Hf O Hf O O Hf O Hf O O O O O O Hf O O O O Hf Hf Hf O O O O O Hf O Hf O O O Hf Hf Hf O O Hf O Hf O O O O O O O Be Ge O O Be O O Ge Be O O Ge O Ge O Be O O", "tags": "01010100010011000111100111110000001010000111001100110011100000001111001121211112211112222111111121111222212212222111221122211112121121122122112111111111111111111111", "positions_angstrom": [[1.491, 1.993, 9.052], [10.325, 4.734, 10.014], [9.067, 2.102, 5.546], [6.513, 1.324, 12.993], [9.126, 8.83, 7.704], [3.253, 6.512, 12.737], [10.117, 4.784, 8.428], [3.852, 3.66, 6.715], [1.049, 8.034, 7.771], [5.183, 8.406, 10.486], [8.272, 7.332, 5.704], [5.706, 0.946, 8.273], [7.492, 2.166, 9.895], [0.272, 10.213, 9.066], [5.2, 6.271, 7.33], [8.322, 10.027, 5.509], [3.523, 3.583, 8.276], [0.653, 0.907, 10.035], [4.549, 6.164, 13.67], [0.346, 4.3, 12.59], [6.022, 10.275, 12.591], [2.605, 4.09, 5.803], [10.39, 8.672, 8.707], [1.632, 0.403, 11.178], [9.215, 6.315, 11.876], [8.488, 2.251, 11.164], [5.614, 9.877, 11.036], [9.716, 4.833, 11.553], [1.323, 4.971, 6.178], [8.034, 4.657, 5.9], [4.728, 7.453, 6.324], [4.507, 6.543, 8.777], [7.152, 0.854, 9.024], [3.943, 8.838, 6.62], [2.698, 7.67, 10.39], [4.949, 4.838, 6.626], [8.492, 3.801, 11.599], [9.481, 3.463, 7.724], [6.614, 1.457, 5.828], [8.233, 0.871, 7.806], [0.058, 4.29, 5.438], [6.93, 10.179, 10.101], [5.702, 7.224, 13.427], [3.994, 7.924, 9.471], [1.112, 4.947, 7.806], [1.286, 8.006, 6.158], [9.945, 1.735, 10.671], [2.886, 3.523, 10.853], [4.82, 10.1, 6.193], [6.773, 6.34, 7.591], [0.669, 4.54, 15.49], [10.068, 7.883, 10.042], [9.26, 3.594, 6.107], [5.319, 1.043, 6.683], [2.551, 3.105, 9.402], [3.032, 9.158, 12.565], [3.033, 0.153, 11.952], [9.29, 6.03, 7.789], [9.034, 8.709, 6.08], [0.013, 8.662, 5.43], [8.076, 6.075, 6.707], [2.578, 8.879, 5.77], [1.52, 6.485, 5.681], [8.101, 0.973, 6.183], [4.22, 0.23, 10.802], [2.493, 7.725, 12.018], [9.951, 7.768, 11.675], [0.935, 7.531, 12.276], [3.565, 8.89, 8.199], [4.25, 2.17, 6.287], [5.598, 2.334, 12.149], [9.273, 9.01, 12.356], [6.85, 5.349, 22.864], [0.172, 8.565, 17.373], [4.138, 5.586, 22.963], [4.401, 9.628, 19.205], [3.213, 1.31, 13.03], [7.566, 3.714, 19.799], [4.013, 6.073, 15.257], [4.254, 1.683, 23.003], [8.162, 0.234, 23.005], [2.402, 2.838, 17.322], [9.695, 2.227, 18.217], [9.501, 9.03, 19.268], [4.492, 0.066, 17.206], [6.919, 7.276, 22.177], [1.356, 3.542, 21.394], [5.216, 7.299, 23.396], [10.435, 3.466, 22.983], [8.48, 10.23, 17.933], [6.481, 2.218, 17.303], [3.876, 3.157, 12.595], [8.36, 7.582, 18.205], [1.031, 1.526, 18.407], [8.3, 1.19, 20.62], [4.943, 4.647, 13.304], [9.512, 9.056, 22.798], [3.26, 9.422, 20.857], [3.726, 4.969, 19.47], [0.207, 7.386, 19.669], [7.913, 1.654, 18.686], [7.978, 8.034, 23.57], [8.265, 6.159, 21.032], [9.128, 5.086, 22.557], [5.645, 1.933, 21.57], [4.272, 2.03, 17.937], [2.668, 2.093, 21.921], [4.848, 5.373, 21.148], [2.121, 3.889, 19.618], [2.284, 4.999, 22.4], [2.932, 10.475, 23.162], [8.437, 8.99, 21.088], [6.34, 3.855, 21.415], [4.416, 3.047, 15.985], [6.634, 4.733, 15.898], [4.812, 7.959, 18.114], [10.211, 6.746, 23.043], [4.127, 8.913, 22.633], [5.627, 6.237, 16.893], [4.018, 8.855, 16.379], [4.585, 3.633, 23.478], [5.446, 10.494, 23.123], [7.973, 3.273, 22.462], [6.542, 1.821, 14.554], [2.573, 6.691, 19.826], [8.219, 5.632, 19.077], [4.823, 3.283, 19.382], [9.339, 1.778, 22.34], [1.459, 6.137, 17.205], [0.16, 0.328, 22.95], [6.321, 5.779, 18.664], [2.788, 4.419, 16.09], [6.782, 0.093, 21.497], [8.818, 8.693, 16.34], [2.508, 3.666, 14.128], [2.831, 7.326, 22.859], [1.641, 0.197, 21.43], [2.333, 9.017, 15.52], [1.247, 6.804, 21.651], [5.752, 8.747, 21.23], [0.365, 1.859, 20.835], [0.012, 5.102, 21.041], [0.789, 8.772, 21.766], [0.565, 10.297, 19.531], [3.028, 0.935, 19.154], [5.866, 7.977, 15.853], [0.186, 0.691, 15.344], [1.539, 7.44, 18.492], [9.424, 6.894, 15.599], [7.781, 8.814, 14.558], [6.492, 8.033, 14.409], [0.982, 0.517, 16.709], [6.012, 0.321, 19.488], [6.171, 3.06, 15.765], [8.984, 9.414, 13.784], [0.104, 1.923, 14.398], [9.432, 4.922, 17.698], [10.32, 5.762, 16.506], [9.818, 9.957, 15.025], [0.738, 3.44, 14.049], [8.041, 1.378, 12.441], [1.386, 9.445, 16.706], [3.943, 5.284, 17.544], [2.522, 8.862, 18.019]]}, "structure_after_r2SCAN": {"cell_angstrom": [10.5, 10.5, 29.0], "elements": "O O O Si O O Si Si O O O O O O Si O O Si Si O O O Si O O Si Si Si Si O O O Si Si O O O O O O O O O Si O Si O O O O O O Si Si Si O Si O Si O Si O O Si O Si Si O O O O O O O Hf Hf O O O Hf O O O Hf O Hf Hf O O O O Hf O Hf O O Hf O Hf O Hf O O Hf O Hf O O O O O O Hf O O O O Hf Hf Hf O O O O O Hf O Hf O O O Hf Hf Hf O O Hf O Hf O O O O O O O Be Ge O O Be O O Ge Be O O Ge O Ge O Be O O", "tags": "01010100010011000111100111110000001010000111001100110011100000001111001121211112211112222111111121111222212212222111221122211112121121122122112111111111111111111111", "positions_angstrom": [[1.491, 1.993, 9.052], [10.29, 4.725, 10.009], [9.067, 2.102, 5.546], [6.551, 1.248, 12.961], [9.126, 8.83, 7.704], [3.271, 6.455, 12.666], [10.117, 4.784, 8.428], [3.852, 3.66, 6.715], [1.049, 8.034, 7.771], [5.185, 8.377, 10.464], [8.272, 7.332, 5.704], [5.706, 0.946, 8.273], [7.5, 2.16, 9.89], [0.271, 10.206, 9.085], [5.2, 6.271, 7.33], [8.322, 10.027, 5.509], [3.523, 3.583, 8.276], [0.663, 0.908, 10.044], [4.567, 6.112, 13.604], [0.345, 4.241, 12.528], [6.039, 10.206, 12.57], [2.605, 4.09, 5.803], [10.39, 8.672, 8.707], [1.657, 0.427, 11.182], [9.192, 6.292, 11.867], [8.495, 2.231, 11.163], [5.622, 9.841, 11.017], [9.69, 4.808, 11.55], [1.323, 4.971, 6.178], [8.034, 4.657, 5.9], [4.728, 7.453, 6.324], [4.507, 6.543, 8.777], [7.152, 0.854, 9.024], [3.943, 8.838, 6.62], [2.678, 7.653, 10.358], [4.949, 4.838, 6.626], [8.464, 3.775, 11.613], [9.481, 3.463, 7.724], [6.614, 1.457, 5.828], [8.233, 0.871, 7.806], [0.058, 4.29, 5.438], [6.931, 10.159, 10.074], [5.707, 7.182, 13.334], [3.984, 7.915, 9.464], [1.112, 4.947, 7.806], [1.286, 8.006, 6.158], [9.959, 1.753, 10.656], [2.952, 3.451, 10.86], [4.82, 10.1, 6.193], [6.773, 6.34, 7.591], [0.676, 4.455, 15.383], [10.08, 7.834, 10.012], [9.26, 3.594, 6.107], [5.319, 1.043, 6.683], [2.592, 3.055, 9.413], [3.025, 9.104, 12.519], [3.052, 0.11, 11.948], [9.29, 6.03, 7.789], [9.034, 8.709, 6.08], [0.013, 8.662, 5.43], [8.076, 6.075, 6.707], [2.578, 8.879, 5.77], [1.52, 6.485, 5.681], [8.101, 0.973, 6.183], [4.227, 0.191, 10.781], [2.484, 7.669, 11.989], [9.955, 7.726, 11.646], [0.931, 7.458, 12.252], [3.565, 8.89, 8.199], [4.25, 2.17, 6.287], [5.657, 2.255, 12.094], [9.312, 9.009, 12.279], [6.735, 5.226, 22.733], [0.151, 8.482, 17.27], [4.023, 5.463, 22.833], [4.319, 9.506, 19.094], [3.293, 1.226, 13.053], [7.524, 3.564, 19.669], [4.016, 6.034, 15.18], [4.139, 1.56, 22.873], [8.047, 0.112, 22.875], [2.413, 2.754, 17.183], [9.668, 2.12, 18.079], [9.429, 8.956, 19.163], [4.448, -0.056, 17.074], [6.804, 7.154, 22.047], [1.241, 3.419, 21.264], [5.101, 7.176, 23.266], [10.321, 3.344, 22.852], [8.43, 10.122, 17.819], [6.437, 2.124, 17.215], [3.942, 3.081, 12.587], [8.336, 7.466, 18.064], [1.029, 1.478, 18.307], [8.223, 1.036, 20.49], [4.983, 4.597, 13.245], [9.397, 8.934, 22.668], [3.15, 9.312, 20.728], [3.584, 4.823, 19.362], [0.103, 7.262, 19.532], [7.894, 1.604, 18.586], [7.863, 7.912, 23.44], [8.15, 6.036, 20.902], [9.013, 4.963, 22.427], [5.53, 1.81, 21.44], [4.267, 1.907, 17.803], [2.553, 1.97, 21.791], [4.733, 5.25, 21.018], [1.974, 3.723, 19.464], [2.169, 4.876, 22.27], [2.818, 10.352, 23.032], [8.322, 8.867, 20.958], [6.225, 3.732, 21.285], [4.422, 2.976, 15.846], [6.638, 4.672, 15.832], [4.758, 7.833, 17.993], [10.096, 6.623, 22.913], [4.012, 8.79, 22.502], [5.623, 6.182, 16.858], [3.984, 8.742, 16.242], [4.47, 3.511, 23.348], [5.331, 10.371, 22.993], [7.858, 3.15, 22.331], [6.575, 1.746, 14.509], [2.466, 6.571, 19.699], [8.233, 5.512, 18.97], [4.739, 3.184, 19.274], [9.224, 1.655, 22.21], [1.43, 6.052, 17.084], [0.045, 0.206, 22.82], [6.342, 5.684, 18.593], [2.786, 4.363, 16.003], [6.667, -0.03, 21.367], [8.782, 8.604, 16.241], [2.522, 3.611, 14.027], [2.716, 7.204, 22.728], [1.526, 0.074, 21.299], [2.292, 8.932, 15.405], [1.133, 6.681, 21.521], [5.638, 8.624, 21.1], [0.256, 1.743, 20.708], [-0.116, 4.974, 20.889], [0.675, 8.65, 21.636], [0.514, 10.201, 19.404], [2.995, 0.831, 19.011], [5.898, 7.903, 15.777], [0.204, 0.612, 15.256], [1.452, 7.366, 18.362], [9.415, 6.811, 15.466], [7.785, 8.75, 14.442], [6.504, 7.961, 14.336], [0.986, 0.446, 16.62], [5.907, 0.212, 19.371], [6.178, 3.011, 15.694], [8.998, 9.368, 13.717], [0.135, 1.832, 14.282], [9.415, 4.807, 17.551], [10.296, 5.671, 16.376], [9.813, 9.9, 14.95], [0.762, 3.358, 13.968], [8.078, 1.298, 12.402], [1.37, 9.371, 16.608], [3.936, 5.187, 17.466], [2.49, 8.759, 17.898]]}, "run_times": ["melt and quench of 2 cells with the learned potential PET-MAD, 64 runs (164 atoms): 3,076 to 6,267 s each on 4 vCPUs (AMD EPYC).", "r²SCAN relaxation, 128 runs (164 atoms): 103 to 547 s each on 16 vCPUs (AMD EPYC, Intel Xeon).", "HSE06 single point, 4 runs (164 atoms): 415 to 1,285 s each on 16 vCPUs (AMD EPYC, Intel Xeon)."]}